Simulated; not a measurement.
{"formula": "Mg2TeO5", "space_group": "C2/c", "property": "infrared spectrum", "method": {"name": "r²SCAN, from the harmonic vibrations at Γ and the Born charges", "program": "dft", "known_error": "In our tests of r²SCAN on 200 measured infrared and Raman lines of 41 crystals, half of the frequencies were within 1.6% and nine in ten within 7%, soft ones worst, but no intensity was compared with a measurement."}, "notes": ["By symmetry, the optical modes are 10Ag + 11Bg, seen in Raman spectra alone; and 12Au + 12Bu, seen in infrared spectra alone.", "Only a few kinds of bond are examined in naming a mode's motion, so it may also stretch others.", "The lines are at their harmonic, transverse frequencies. Stability away from Γ wasn't calculated. Intensities are areas, averaged over directions and for a mole of the formula as it's written. A relative one has the largest as 100, and is null where symmetry forbids the line. Brackets give the direction of the field that is absorbed. Only the main shares of the kinetic energy are given.", "The values leave out spin–orbit coupling.", "The remaining notes are on the crystal's structure and ground state.", "The gap in r²SCAN is typically 20 to 30% too narrow, by our tests."], "caution": "Some of these results are doubtful; see the notes after them.", "structure": {"cell": {"a": 10.36, "b": 5.153, "c": 7.182, "beta": 112.34}, "sites": [["Mg", "8f", 0.1356, 0.4837, 0.2354], ["Te", "4a", 0, 0, 0], ["O", "4e", 0, 0.8192, 0.25], ["O", "8f", 0.0775, 0.3189, 0.4562], ["O", "8f", 0.1778, 0.1403, 0.1425]], "relaxed_in": "r²SCAN", "starting_structure": "a calculated one from the Alexandria database"}, "values": {"infrared_active_lines": 24, "strongest_line_cm-1": 388, "its_intensity_km_per_mol": 772, "total_intensity_km_per_mol": 5088, "highest_polar_longitudinal_frequency_cm-1": 842, "lines": [{"frequency_cm-1": 153, "symmetry": "Bu (⊥ b)", "relative_intensity": 4, "raman_active": false, "kinetic_energy": "Te 58%, Mg 24%, O 18%"}, {"frequency_cm-1": 153, "symmetry": "Au (∥ b)", "relative_intensity": 4, "raman_active": false, "kinetic_energy": "Te 67%, O 28%"}, {"frequency_cm-1": 164, "symmetry": "Bg", "relative_intensity": null, "raman_active": true, "kinetic_energy": "O 83%, Mg 17%"}, {"frequency_cm-1": 191, "symmetry": "Ag", "relative_intensity": null, "raman_active": true, "kinetic_energy": "Mg 65%, O 35%"}, {"frequency_cm-1": 201, "symmetry": "Bu (⊥ b)", "relative_intensity": 4, "raman_active": false, "kinetic_energy": "Mg 43%, Te 38%, O 20%"}, {"frequency_cm-1": 217, "symmetry": "Bg", "relative_intensity": null, "raman_active": true, "kinetic_energy": "Mg 59%, O 41%"}, {"frequency_cm-1": 220, "symmetry": "Au (∥ b)", "relative_intensity": 1, "raman_active": false, "kinetic_energy": "O 63%, Te 32%"}, {"frequency_cm-1": 253, "symmetry": "Ag", "relative_intensity": null, "raman_active": true, "kinetic_energy": "Mg 75%, O 25%"}, {"frequency_cm-1": 258, "symmetry": "Au (∥ b)", "relative_intensity": 2, "raman_active": false, "kinetic_energy": "Mg 92%"}, {"frequency_cm-1": 260, "symmetry": "Bu (⊥ b)", "relative_intensity": 68, "raman_active": false, "kinetic_energy": "O 66%, Mg 22%"}, {"frequency_cm-1": 278, "symmetry": "Bu (⊥ b)", "relative_intensity": 33, "raman_active": false, "kinetic_energy": "Mg 51%, Te 25%, O 24%"}, {"frequency_cm-1": 282, "symmetry": "Ag", "relative_intensity": null, "raman_active": true, "kinetic_energy": "O 83%, Mg 17%"}, {"frequency_cm-1": 285, "symmetry": "Au (∥ b)", "relative_intensity": 6, "raman_active": false, "kinetic_energy": "Te 56%, O 30%"}, {"frequency_cm-1": 297, "symmetry": "Bg", "relative_intensity": null, "raman_active": true, "kinetic_energy": "O 60%, Mg 40%", "motion": "stretches Mg–O"}, {"frequency_cm-1": 299, "symmetry": "Bu (⊥ b)", "relative_intensity": 16, "raman_active": false, "kinetic_energy": "O 90%", "motion": "stretches Mg–O"}, {"frequency_cm-1": 314, "symmetry": "Au (∥ b)", "relative_intensity": 37, "raman_active": false, "kinetic_energy": "O 62%, Mg 33%"}, {"frequency_cm-1": 342, "symmetry": "Bg", "relative_intensity": null, "raman_active": true, "kinetic_energy": "Mg 59%, O 41%", "motion": "stretches Mg–O"}, {"frequency_cm-1": 351, "symmetry": "Ag", "relative_intensity": null, "raman_active": true, "kinetic_energy": "Mg 59%, O 41%", "motion": "stretches Mg–O"}, {"frequency_cm-1": 356, "symmetry": "Bg", "relative_intensity": null, "raman_active": true, "kinetic_energy": "Mg 56%, O 44%", "motion": "stretches Mg–O"}, {"frequency_cm-1": 366, "symmetry": "Bu (⊥ b)", "relative_intensity": 18, "raman_active": false, "kinetic_energy": "O 51%, Mg 45%"}, {"frequency_cm-1": 373, "symmetry": "Au (∥ b)", "relative_intensity": 5, "raman_active": false, "kinetic_energy": "O 54%, Mg 31%, Te 15%"}, {"frequency_cm-1": 388, "symmetry": "Bu (⊥ b)", "relative_intensity": 100, "raman_active": false, "kinetic_energy": "O 71%, Mg 25%", "motion": "stretches Mg–O"}, {"frequency_cm-1": 401, "symmetry": "Ag", "relative_intensity": null, "raman_active": true, "kinetic_energy": "O 88%", "motion": "stretches Mg–O"}, {"frequency_cm-1": 403, "symmetry": "Bg", "relative_intensity": null, "raman_active": true, "kinetic_energy": "O 56%, Mg 44%"}, {"frequency_cm-1": 424, "symmetry": "Bu (⊥ b)", "relative_intensity": 13, "raman_active": false, "kinetic_energy": "O 40%, Mg 31%, Te 29%"}, {"frequency_cm-1": 431, "symmetry": "Ag", "relative_intensity": null, "raman_active": true, "kinetic_energy": "Mg 53%, O 47%"}, {"frequency_cm-1": 439, "symmetry": "Au (∥ b)", "relative_intensity": 17, "raman_active": false, "kinetic_energy": "Mg 72%", "motion": "stretches Mg–O"}, {"frequency_cm-1": 457, "symmetry": "Bg", "relative_intensity": null, "raman_active": true, "kinetic_energy": "O 90%"}, {"frequency_cm-1": 483, "symmetry": "Au (∥ b)", "relative_intensity": 0, "raman_active": false, "kinetic_energy": "O 73%, Mg 15%"}, {"frequency_cm-1": 495, "symmetry": "Au (∥ b)", "relative_intensity": 86, "raman_active": false, "kinetic_energy": "O 78%, Te 20%", "motion": "stretches Mg–O"}, {"frequency_cm-1": 532, "symmetry": "Ag", "relative_intensity": null, "raman_active": true, "kinetic_energy": "O 97%", "motion": "stretches Mg–O"}, {"frequency_cm-1": 536, "symmetry": "Bu (⊥ b)", "relative_intensity": 36, "raman_active": false, "kinetic_energy": "O 81%", "motion": "stretches Mg–O"}, {"frequency_cm-1": 550, "symmetry": "Ag", "relative_intensity": null, "raman_active": true, "kinetic_energy": "O 85%", "motion": "stretches Mg–O"}, {"frequency_cm-1": 562, "symmetry": "Au (∥ b)", "relative_intensity": 30, "raman_active": false, "kinetic_energy": "O 83%", "motion": "stretches Mg–O"}, {"frequency_cm-1": 569, "symmetry": "Bg", "relative_intensity": null, "raman_active": true, "kinetic_energy": "O 94%", "motion": "stretches Mg–O"}, {"frequency_cm-1": 591, "symmetry": "Bu (⊥ b)", "relative_intensity": 51, "raman_active": false, "kinetic_energy": "O 95%", "motion": "stretches Te–O"}, {"frequency_cm-1": 629, "symmetry": "Bg", "relative_intensity": null, "raman_active": true, "kinetic_energy": "O 97%", "motion": "stretches Te–O"}, {"frequency_cm-1": 652, "symmetry": "Bg", "relative_intensity": null, "raman_active": true, "kinetic_energy": "O 99%", "motion": "stretches Te–O"}, {"frequency_cm-1": 654, "symmetry": "Ag", "relative_intensity": null, "raman_active": true, "kinetic_energy": "O 99%", "motion": "stretches Te–O and Mg–O"}, {"frequency_cm-1": 693, "symmetry": "Bu (⊥ b)", "relative_intensity": 34, "raman_active": false, "kinetic_energy": "O 92%", "motion": "stretches Te–O"}, {"frequency_cm-1": 693, "symmetry": "Au (∥ b)", "relative_intensity": 24, "raman_active": false, "kinetic_energy": "O 89%", "motion": "stretches Te–O"}, {"frequency_cm-1": 741, "symmetry": "Bu (⊥ b)", "relative_intensity": 63, "raman_active": false, "kinetic_energy": "O 90%", "motion": "stretches Te–O"}, {"frequency_cm-1": 756, "symmetry": "Ag", "relative_intensity": null, "raman_active": true, "kinetic_energy": "O 99%", "motion": "stretches Te–O"}, {"frequency_cm-1": 765, "symmetry": "Au (∥ b)", "relative_intensity": 7, "raman_active": false, "kinetic_energy": "O 88%", "motion": "stretches Te–O"}, {"frequency_cm-1": 768, "symmetry": "Bg", "relative_intensity": null, "raman_active": true, "kinetic_energy": "O 95%", "motion": "stretches Te–O"}]}, "ground_state": {"method": "r²SCAN", "program": "dft", "energy_above_hull_meV_per_atom": 10, "magnetic_order": "none"}, "notes_on_the_results": {"notes": ["The second strongest line, at 495 cm⁻¹, is 86% as strong as the strongest, so a small error could make them change places.", "The Born charges, as means over directions and each element's atoms, are 2.17 for Mg, 4.88 for Te and −1.85 for O. A line's dipole needn't follow from the mean Born charges, since their principal values run from −3.20 to −1.20 for O."]}, "run_times": {"this_property": ["r²SCAN DFPT Γ-point phonons, permittivity and Born charges with their ground state (16 atoms, 60 k-points, further k-points of its own for the field's response): 57 s on 4 vCPUs (AMD EPYC 9R45)."]}}